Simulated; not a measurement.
{"formula": "Li3TiPt4", "space_group": "I4/mmm", "property": "orbital make-up of the electronic states", "method": {"name": "r²SCAN, with Löwdin's projections of the states", "program": "our DFT code", "known_error": "In our tests on 61 crystals, our DFT code and VASP agreed within 0.05 eV on a centre and 1 point on a share nine times in ten, but another choice of orbitals often changes a share by 10 to 60% of itself, and typically moves a centre by 0.1 eV, or by 0.3 for an early metal's d and 0.7 for a metal's p."}, "notes": ["Our DFT code projects the states on free atoms' orbitals, made orthogonal by Löwdin's method, and our own script averages over energy, so counts and shares are approximate.", "A shell's centre is the mean energy of the middle 80% of its filled states, over all its element's atoms, and its marks are the means around their 10% and 90% points. Its count includes its share of the bonds, so a formally empty shell has one too.", "Energies are from the Fermi level, and states are counted down to −12 eV, or −17 for Ti 3d. A shell may have gaps between its marks, so its centre is a mean and needn't be a level. Weight in a distant band can pull a mark far out, and the centre too.", "Densities of states are of both spins, and are converged to about 5%, except beside narrow peaks and in dips. Those at the Fermi level are averaged over about 0.1 eV, so beside a steep edge they take in its tail.", "These states are calculated without spin–orbit coupling, which would split Pt 5d."], "caution": "Some of these results are doubtful; see the notes after them.", "values": {"filled_shells": {"Ti 3d": {"electrons_per_atom": 2.8, "centre_eV": -3.28, "lower_mark_eV": -5.3, "upper_mark_eV": -0.5}, "Pt 5d": {"electrons_per_atom": 9.1, "centre_eV": -3.46, "lower_mark_eV": -5.0, "upper_mark_eV": -1.8}}, "states_at_the_fermi_level_per_eV_per_atom": 0.22, "mean_states_per_eV_per_atom_in_ranges_from_the_fermi_level": {"−1.5 to 0 eV": 0.34, "−0.3 to 0 eV": 0.24, "0 to 0.3 eV": 0.25, "0 to 1.5 eV": 0.53}, "shares_at_the_fermi_level_percent": {"Ti 3d": 29, "Pt 5d": 26, "the rest": 44}, "states_at_the_fermi_level_per_eV_per_atom_of_its_element": {"Ti 3d": 0.53, "Pt 5d": 0.12}}, "structure": {"cell": {"a": 4.221, "c": 11.954}, "sites": [["Li", "2a", 0, 0, 0], ["Li", "4e", 0, 0, 0.2453], ["Ti", "2b", 0, 0, 0.5], ["Pt", "8g", 0, 0.5, 0.1278]], "relaxed_in": "r²SCAN", "starting_structure": "a calculated one from the Alexandria database"}, "ground_state": {"method": "r²SCAN", "program": "our DFT code", "energy_above_hull_meV_per_atom": 13, "magnetic_order": "none"}, "notes_on_the_results": {"notes": ["Within 1.5 eV of the Fermi level the density of states, per eV and atom and averaged over about 0.1 eV, is highest (0.86) at +1.40 eV. Within 1.5 eV of the Fermi level it is lowest (0.22) at the Fermi level.", "The rest of the states lies in shells that aren't named, such as most elements' outer s, or in no orbital, as between the atoms. At the Fermi level it is so large that the named shells are a poor description. Most metals' empty p shells aren't projected on, so their neighbours' counts and shares take in part of that weight."]}, "run_times": {"this_property": ["Our DFT code, r²SCAN single point with density of states (8 atoms, 9×9×9 k-mesh, 17×17×17 k-mesh for the density of states): 22 s on 16 vCPUs (Intel Xeon)."]}}